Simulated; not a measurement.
{"formula": "K3AgF4", "space_group": "I4/mmm", "property": "relaxed structure and formation energy", "method": {"name": "r²SCAN", "program": "dft", "known_error": "On oxides and halides in our tests, it missed measured formation enthalpies by 0.07 eV per atom and volumes by 1% on average. Its competing phases and elements may have used any of our builds. Put on one zero, their energies agreed within 0.13 meV per atom in nine of ten, but about one magnetic run in fifty ended in another state."}, "notes": ["A learned potential took the relaxation's first steps, and DFT finished it. No distortion of lower symmetry was looked for, except any that an order of spins or orbitals brings, so the crystal may be unstable against one.", "The hull is built from a list of measured and predicted phases of these elements, in the same method. Most of those were relaxed by a learned potential and then loosely by DFT, which in a few left the potential's cell as it was.", "In our tests the cohesive energies of 22 transition metals missed by 0.4 eV per atom on average, and a compound carries its elements' errors in proportion.", "A label such as K1 counts that element's sites, in the structure's order.", "The formation energy is relative to bcc K, fcc Ag and F₂ molecules.", "Our list of phases has no other structure of this formula, so none was compared.", "r²SCAN puts Cu's and Ag's filled d levels too high, so such a compound's gap is typically 1 to 2 eV too narrow, and can close."], "structure": {"cell": {"a": 5.236, "c": 10.306}, "sites": [["K", "2a", 0, 0, 0], ["K", "4d", 0, 0.5, 0.25], ["Ag", "2b", 0, 0, 0.5], ["F", "4c", 0, 0.5, 0], ["F", "4e", 0, 0, 0.268]], "relaxed_in": "r²SCAN", "before_relaxation": {"source": "a calculated one from the Alexandria database", "space_group": "I4/mmm", "cell": {"a": 5.353, "c": 10.475}, "sites": [["K", "2a", 0, 0, 0], ["K", "4d", 0, 0.5, 0.25], ["Ag", "2b", 0, 0, 0.5], ["F", "4c", 0, 0.5, 0], ["F", "4e", 0, 0, 0.268]]}}, "values": {"formation_energy_eV_per_atom": -2.471, "energy_above_hull_meV_per_atom": 23, "cohesive_energy_eV_per_atom": 3.59, "band_gap_eV": 2.92, "gap_is_direct": false, "least_direct_gap_eV": 3.47, "density_g_per_cm3": 3.54, "volume_Å3_per_atom": 17.66, "magnetic_order": "none", "dimensions_of_bonding": 3, "is_polar": false, "nearest_neighbours_Å": {"Ag–F": 2.39, "K–F": 2.58}, "neighbours": {"K1": "6 F (4 at 2.62 and 2 at 2.76 Å) [KF₆ octahedron]", "K2": "6 F (2 at 2.58 and 4 at 2.62 Å) [KF₆ octahedron, angles 86 to 94°]", "Ag": "6 F (2 at 2.39 and 4 at 2.62 Å) [AgF₆ octahedron]", "F1": "4 K (2 at 2.58 and 2 at 2.62 Å) and 2 Ag at 2.62 Å", "F2": "1 Ag at 2.39 Å and 5 K (4 at 2.62 and 1 at 2.76 Å)"}, "shortest_distances_of_other_pairs_Å": {"K–K": 3.67, "K–Ag": 3.67}, "lowest_mixture_of_other_formulas": [{"formula": "KF", "space_group": "Fm-3m", "share_of_atoms": 0.6, "formation_energy_eV_per_atom": -2.929, "structure_is_from": "the Materials Project"}, {"formula": "KAg4F4", "space_group": "I4/m", "share_of_atoms": 0.225, "formation_energy_eV_per_atom": -1.479, "structure_is_from": "our own calculations"}, {"formula": "K2AgF4", "space_group": "P2_1/c", "share_of_atoms": 0.175, "formation_energy_eV_per_atom": -2.307, "structure_is_from": "the Materials Project"}], "energy_above_that_mixture_meV_per_atom": 23}, "notes_on_the_results": {"notes": ["Through its 6 F, Ag shares corners with 4 Ag (Ag–F–Ag 180°). That count leaves out K.", "The relaxed crystal is itself among the listed phases, one from Alexandria.", "No moments survive from a start with parallel spins.", "The band gap is indirect, from the zone-boundary point k = (0.5, 0.5, 0.5) to Γ. The least direct gap lies at Γ. Here k is in the reciprocal axes of the conventional cell."]}, "run_times": {"relaxation_and_ground_state": ["The learned potential PET-MAD, first guess at the structure, which DFT may not use (8 atoms): 20 s on 4 vCPUs (Intel Xeon).", "r²SCAN single point, 2 runs (8 atoms): 9 s (245 k-points) and 10 s (75 k-points, spin-polarised) on 4 vCPUs (Intel Xeon).", "r²SCAN relaxation (8 atoms, 75 k-points, 4 steps): 10 s on 4 vCPUs (Intel Xeon).", "r²SCAN single point with band energies, 2 runs (8 atoms, 75 k-points): 6 s (bands at 6 k-points) and 11 s (bands at 56 k-points) on 4 vCPUs (Intel Xeon).", "Together these used 4.4 vCPU-minutes."]}}